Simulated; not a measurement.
{"formula": "VRh2Pt", "space_group": "Ama2", "property": "plasma frequency and Fermi velocity", "method": {"name": "r²SCAN", "program": "The DFT code and BoltzTraP2 26.3.1", "known_error": "In our tests on 28 metals, its plasma frequencies missed the measured ones by 13% in the median and were mostly too high, most of all in the magnets Fe and FeSn, at 1.7 and 2.6 times the measured."}, "notes": ["BoltzTraP2 interpolated the bands from 806 irreducible k-points. The sums over the Fermi surface are at 300 K, without spin–orbit coupling. The plasma frequency is Drude's, unscreened. All electrons are taken to have one mean free path λ, which isn't calculated. Correlations that make electrons heavier are left out."], "structure": {"cell": {"a": 4.315, "b": 9.432, "c": 5.423}, "sites": [["V", "4b", 0.25, 0.1685, 0], ["Rh", "4b", 0.25, 0.1681, 0.4913], ["Rh", "4b", 0.25, 0.4171, 0.7444], ["Pt", "4b", 0.25, 0.4143, 0.248]], "relaxed_in": "r²SCAN", "starting_structure": "a calculated one from the Open Quantum Materials Database"}, "values": {"plasma_frequency_eV": 3.9, "rms_fermi_velocity_1e5_m_per_s": 3.18, "resistivity_times_mean_free_path_1e-16_ohm_m2": 11.6, "lowest_plasma_frequency_eV": 3.8, "highest_plasma_frequency_eV": 3.96, "resistivity_times_mean_free_path_along_best_axis_1e-16_ohm_m2": 10.8, "resistivity_times_mean_free_path_along_worst_axis_1e-16_ohm_m2": 12.8}, "ground_state": {"method": "r²SCAN", "program": "dft", "energy_above_hull_meV_per_atom": 1, "magnetic_order": "none"}, "notes_on_the_results": {"notes": ["The plasma frequency is 3.96 eV along a, 3.94 along b and 3.80 along c, with a root mean square of 3.90. On their own k-mesh, these sums have 0.80 states per eV and atom at the Fermi level.", "The resistivity times λ is 10.8 × 10⁻¹⁶ Ω m² along a, 11.4 along b and 12.8 along c, with a harmonic mean of 11.6."]}, "run_times": {"this_property": ["r²SCAN single point with band energies (8 atoms, 420 k-points, bands at 125 k-points): 28 s on 4 vCPUs (Intel Xeon).", "r²SCAN single point with band energies, 4 runs (8 atoms, 420 k-points): from 15 s (bands at 806 k-points) to 25 s (bands at 301 k-points) on 16 vCPUs, summing to 84 s.", "BoltzTraP2, band interpolation and Boltzmann transport, 3 runs (8 atoms): from 6 s (9 bands, 125 irreducible k-points) to 8 s (9 bands, 806 irreducible k-points) on 4 vCPUs (Intel Xeon), summing to 20 s.", "Together these used 26 vCPU-minutes."]}}